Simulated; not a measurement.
{"formula": "ScW2", "space_group": "Fd-3m", "property": "relaxed structure and formation energy", "method": {"name": "r²SCAN", "program": "our DFT code", "known_error": "On alloys and other crystals with few anions or none in our tests, it missed measured formation enthalpies by 0.05 eV per atom and volumes by 1.5% on average. Its competing phases and elements may have used any of our builds. Put on one zero, their energies agreed within 0.13 meV per atom in nine of ten, but about one magnetic run in fifty ended in another state."}, "notes": ["A learned potential took the relaxation's first steps, and DFT finished it. No distortion of lower symmetry was looked for, except any that an order of spins or orbitals brings, so the crystal may be unstable against one.", "The values with spin–orbit coupling rest on a further run, with no atom moved. All the others leave it out. In our tests on six compounds, our DFT code and VASP differed by 0.01 eV per atom on average in the coupling's effect on the formation energy.", "The hull is built from a list of measured and predicted phases of these elements, in the same method. Most of those were relaxed by a learned potential and then loosely by DFT, which in a few left the potential's cell as it was.", "In our tests the cohesive energies of 22 transition metals missed by 0.4 eV per atom on average, and a compound carries its elements' errors in proportion.", "The states at the Fermi level are averaged over about 0.1 eV.", "The formation energy is relative to hcp Sc (ferromagnetic in r²SCAN, unlike the real metal; the moments lower that metal by about 40 meV per Sc atom) and bcc W.", "Our list of phases has no other structure of this formula, so none was compared."], "values": {"formation_energy_eV_per_atom": 0.086, "energy_above_hull_meV_per_atom": 86, "cohesive_energy_eV_per_atom": 6.57, "band_gap_eV": 0.0, "states_at_fermi_level_per_eV_per_atom": 1.03, "unenhanced_sommerfeld_coefficient_mJ_per_K2_per_mol_of_atoms": 2.43, "density_g_per_cm3": 12.42, "volume_Å3_per_atom": 18.39, "magnetic_order": "none", "formation_energy_with_spin_orbit_eV_per_atom": 0.1, "band_gap_with_spin_orbit_eV": 0.0, "states_at_fermi_level_with_spin_orbit_per_eV_per_atom": 1.05, "dimensions_of_bonding": 3, "is_polar": false, "nearest_neighbours_Å": {"W–W": 2.69, "Sc–W": 3.16}, "neighbours": {"Sc": "12 W at 3.16 Å and 4 Sc at 3.30 Å", "W": "6 W at 2.69 Å and 6 Sc at 3.16 Å [icosahedron]"}, "lowest_mixture_of_other_formulas": [{"formula": "W", "share_of_atoms": 0.667}, {"formula": "Sc", "share_of_atoms": 0.333}], "energy_above_that_mixture_meV_per_atom": 86}, "structure": {"origin_choice": 2, "cell": {"a": 7.614}, "sites": [["Sc", "8a", 0.125, 0.125, 0.125], ["W", "16d", 0.5, 0.5, 0.5]], "relaxed_in": "r²SCAN", "before_relaxation": {"source": "a calculated one from the Open Quantum Materials Database", "space_group": "Fd-3m", "origin_choice": 2, "cell": {"a": 7.62}, "sites": [["Sc", "8a", 0.125, 0.125, 0.125], ["W", "16d", 0.5, 0.5, 0.5]]}}, "notes_on_the_results": {"notes": ["The relaxed crystal is itself among the listed phases, one from OQMD.", "No lower state came from starting with parallel or opposed spins."]}, "run_times": {"relaxation_and_ground_state": ["The learned potential PET-MAD, first guess at the structure, which DFT may not use (6 atoms): 19 s on 4 vCPUs (Intel Xeon).", "Our DFT code, r²SCAN single point, 17 runs: from 3 s (6 atoms, 432 k-points, light settings) to 58 s (12 atoms, 216 k-points, spin-polarised, light settings) on 4 vCPUs, summing to 3.3 min.", "Our DFT code, r²SCAN relaxation (6 atoms, 7×7×7 k-mesh, 5 steps): 4 s on 4 vCPUs (Intel Xeon 6975P-C).", "Our DFT code, r²SCAN single point with band energies (6 atoms, 432 k-points, bands at 72 k-points): 8 s on 4 vCPUs (Intel Xeon Platinum 8488C).", "Our DFT code, r²SCAN single point with density of states (6 atoms, 6×6×6 k-mesh, 12×12×12 k-mesh for the density of states): 9 s on 4 vCPUs (Intel Xeon Platinum 8488C).", "Our DFT code, r²SCAN+SOC single point with density of states (6 atoms, 6×6×6 k-mesh, 12×12×12 k-mesh for the density of states): 6 s on 16 vCPUs (Intel Xeon Platinum 8488C).", "Together these used 18 vCPU-minutes."]}}